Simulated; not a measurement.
{"property": "binding energies and charge levels of a defect pair", "host": "4H-SiC", "formula": "SiC", "space_group": "P6_3mc", "defect": "F on a site of C next to Sc on a site of Si", "symbol": "F_C–Sc_Si", "method": "The defects' values and the gaps are calculated by DFT, and not measured. The main ones are the hybrid HSE06's, with r²SCAN's beside them where those were obtained. The program is the DFT code, a plane-wave PAW code, at 420 eV, with one mean-value k-point in each supercell. In every functional the cell is held at r²SCAN's lattice, and the host's sites and the distances between them are r²SCAN's. At each charge r²SCAN relaxed many starts in the small cell (sites, bonds made or broken, spins and random moves), and the best of those in the main cell. HSE06 then relaxed the best few at the charges that might be stable, with further starts where a carrier might settle on one atom. In the main cell the lowest states' energies add r²SCAN's change from that k-point to a 2×2×2 mesh. Charged cells have Kumagai and Oba's correction (Phys. Rev. B 89, 195205), by our own code, with the static permittivity. Band edges are the perfect crystal's in the same functional, a hybrid's from a coarse mesh plus r²SCAN's change to a fine one, and they aren't shifted to the measured gap. As a check of the size, r²SCAN's lowest structures were relaxed again in the large cell. There is no spin–orbit coupling, dispersion term or vibrational energy. Each run's spin is collinear and fixed. Open shells with no net spin were tried only on dangling bonds in a covalent crystal, or where some moments had turned over by themselves. Holes on separate anions were mostly tried only with parallel spins, so their net spin is undecided.", "known_error": "Against 60 measured levels of pairs, most of them in Si and none a deep one in an oxide, this method's HSE06 missed by 0.09 eV on average and by at most 0.42, so close levels or spins may be in the wrong order, and 14 of the 60 came out metastable or at or beyond a band's edge. Against 18 measured binding energies HSE06 missed by 0.21 eV on average and by at most 0.74, nearly always binding too strongly. Other functionals' values weren't checked against measurements. Levels in wide-gap oxides and nitrides are probably less sure, since they move with the share of exact exchange. The large cell moved about 95% of r²SCAN's levels and bindings by 0.09 eV or less, though it tends to move a layered host's further. Searching 61 defects again, with three times the random moves, found a lower state in HSE06 for 5 of them, by 0.2 to 0.5 eV, and at 7 of 183 stable charges.", "definitions": "The two parts are nearest neighbours of their kinds of site, and an interstitial lies beside its partner or on an atom beside it. A binding energy is the separate parts' energy less the pair's, so it's positive where they attract. At a fixed charge the parts share it in the cheapest way that their counted states allow, which may leave a hole (h⁺) or an electron (e⁻) to the crystal. At a given Fermi level each has its own stable charge, and electrons come and go at that level. A neutral defect is the lowest of its neutral state and its charged ones with their carriers given to the crystal, at the band's edge or self-trapped. Each charge has the lowest sites, shape and spin that were found for it, so a level may join states on unlike sites. Levels are thermodynamic. Stable charges, structures and unlabelled values are HSE06's. A level at or just beyond an edge is of a localised state, and may lie inside the real gap, above all where HSE06's is too narrow. Another functional's values are for the same charges, from its own valence band, and may lie outside its own gap. They're left out where no such state was obtained in it, or its lowest isn't counted. A state isn't counted if a carrier has over 30% of its weight spread on the far half of the atoms, so shallow, hydrogen-like levels are missing, and such a donor or acceptor shows as charged across the gap. Nor is one in which the host breaks down at an extreme charge, by joining its anions with more holes than the parts bring or by further atoms leaving their sites, though most that have a milder charge's shape do count, as do most pairs with v_O at +2. Such states weren't searched in full. A state's energy is its cell's less the perfect cell's, with its electrons exchanged at the valence band's top and no reservoir for its atoms. Its nearest atoms are in Å from its middle. An atom's moment is the spin in its share of the cell, which can be a neighbour's dangling bond's. A small v is a vacancy.", "notes_with_values_in_HSE06_unless_they_name_another_method": ["Some of these results are doubtful; see the notes after them."], "band_gap_eV": {"HSE06": 3.14, "r2SCAN": 2.6}, "binding_energies": {"at_fixed_charge": [{"reaction": "F_C(+3) + Sc_Si(-1) → F_C–Sc_Si(+2)", "binding_eV": {"HSE06": 2.82, "r2SCAN": 2.81, "r2SCAN_in_the_large_cell": 2.79}}, {"reaction": "F_C(+2) + Sc_Si(-1) → F_C–Sc_Si(+1)", "binding_eV": {"HSE06": 2.56, "r2SCAN": 2.55, "r2SCAN_in_the_large_cell": 2.53}}, {"reaction": "F_C(+1) + Sc_Si(-1) → F_C–Sc_Si(0)", "binding_eV": {"HSE06": 1.99, "r2SCAN": 1.96, "r2SCAN_in_the_large_cell": 1.91}}, {"reaction": "F_C(0) + Sc_Si(-1) → F_C–Sc_Si(-1)", "binding_eV": {"HSE06": 2.06, "r2SCAN": 1.99, "r2SCAN_in_the_large_cell": 1.94}}], "by_fermi_level_in_HSE06": [{"fermi_level": "the valence band's top", "reaction": "F_C(+3) + Sc_Si(0) + e⁻ → F_C–Sc_Si(+2)", "binding_eV": {"HSE06": 2.35}}, {"fermi_level": "mid-gap", "reaction": "F_C(+1) + Sc_Si(-1) → F_C–Sc_Si(+1) + e⁻", "binding_eV": {"HSE06": 2.0}}, {"fermi_level": "the conduction band's bottom", "reaction": "F_C(-1) + Sc_Si(-1) → F_C–Sc_Si(-1) + e⁻", "binding_eV": {"HSE06": 1.95}}], "between_neutral_defects_in_HSE06": {"binding_eV": {"HSE06": 4.38}, "with_their_carriers_in_the_crystal": []}, "further_apart_in_r2SCAN": {"charge": 2, "about": "Some pairings beyond nearest neighbours, on the nearest pair's kinds of site, each relaxed once at its spin, with no search. A negative energy means that it's bound more strongly.", "pairings": [{"sites_apart_Å": 3.61, "energy_above_the_nearest_pair_eV": {"r2SCAN": 1.53}}]}}, "stable_charges_in_HSE06": [2, 1, 0, -1], "charge_transition_levels": [{"transition": "(+2/+1)", "above_valence_band_eV": {"HSE06": 1.47, "r2SCAN": 1.02, "r2SCAN_in_the_large_cell": 1.01}, "below_conduction_band_in_HSE06_eV": 1.67}, {"transition": "(+1/0)", "above_valence_band_eV": {"HSE06": 1.59, "r2SCAN": 1.25, "r2SCAN_in_the_large_cell": 1.29}, "below_conduction_band_in_HSE06_eV": 1.55}, {"transition": "(0/-1)", "above_valence_band_eV": {"HSE06": 2.78, "r2SCAN": 2.37, "r2SCAN_in_the_large_cell": 2.36}, "below_conduction_band_in_HSE06_eV": 0.36}], "parts_alone": {"F_C": {"stable_charges_in_HSE06": [3, 1, 0, -1], "charge_transition_levels": [{"transition": "(+3/+1)", "above_valence_band_eV": {"HSE06": 1.11, "r2SCAN": 0.71, "r2SCAN_in_the_large_cell": 0.71}, "below_conduction_band_in_HSE06_eV": 2.03}, {"transition": "(+1/0)", "above_valence_band_eV": {"HSE06": 2.86, "r2SCAN": 2.4, "r2SCAN_in_the_large_cell": 2.4}, "below_conduction_band_in_HSE06_eV": 0.28}, {"transition": "(0/-1)", "above_valence_band_eV": {"HSE06": 3.02, "r2SCAN": 2.59, "r2SCAN_in_the_large_cell": 2.54}, "below_conduction_band_in_HSE06_eV": 0.12}], "levels_of_metastable_charges_between": [{"transition": "(+3/+2)", "above_valence_band_eV": {"HSE06": 1.21, "r2SCAN": 0.76, "r2SCAN_in_the_large_cell": 0.75}, "below_conduction_band_in_HSE06_eV": 1.93}, {"transition": "(+2/+1)", "above_valence_band_eV": {"HSE06": 1.01, "r2SCAN": 0.67, "r2SCAN_in_the_large_cell": 0.67}, "below_conduction_band_in_HSE06_eV": 2.13}]}, "Sc_Si": {"stable_charges_in_HSE06": [0, -1], "charge_transition_levels": [{"transition": "(0/-1)", "above_valence_band_eV": {"HSE06": 0.47, "r2SCAN": 0.23, "r2SCAN_in_the_large_cell": 0.2}, "below_conduction_band_in_HSE06_eV": 2.67}], "levels_at_or_just_beyond_an_edge_in_HSE06": [{"transition": "(+1/0)", "above_valence_band_eV": {"HSE06": -0.04, "r2SCAN": -0.22}, "below_conduction_band_in_HSE06_eV": 3.18}]}}, "states": [{"method": "HSE06, with r²SCAN's change to the finer mesh in its energy", "charge": 3, "stable_for_fermi_levels_eV": null, "net_spin_μB": 1, "structure": "One Sc lies on a 4-fold site of Si, with 4 C at 2.07 to 2.93 Å and 1 F at 2.14 Å. One F lies on a 4-fold site of C, with 3 Si at 1.87 to 2.39 Å and 1 Sc at 2.14 Å. Those two atoms are 2.14 Å apart. Its largest moments, in μB, are 0.48 on C and 0.11 on Sc.", "energy_eV": {"HSE06": -2055.075}, "of_which_Kumagai_Oba_correction_eV": 1.629}, {"method": "HSE06, with r²SCAN's change to the finer mesh in its energy", "charge": 2, "stable_for_fermi_levels_eV": [0.0, 1.47], "net_spin_μB": 0, "structure": "One F lies 0.37 Å from a 4-fold site of C, with 3 Si at 1.87 to 2.36 Å and 1 Sc at 2.08 Å. One Sc lies on a 4-fold site of Si, with 1 F at 2.08 Å and 3 C at 2.08 to 2.13 Å. Those two atoms are 2.08 Å apart.", "energy_eV": {"HSE06": -2055.971}, "of_which_Kumagai_Oba_correction_eV": 0.791, "nearest_atoms": ["F 0.83 0.58 -0.24", "Sc -0.83 -0.58 0.24", "Si 0.66 2.31 0.45", "C -0.91 -2.58 -0.33", "C -2.60 0.35 -0.32", "C -0.90 -0.61 2.37", "Si 2.50 -0.78 0.50", "Si 0.64 0.29 -2.57"], "next_state_found": {"method": "HSE06, with r²SCAN's change to the finer mesh in its energy", "higher_by_eV": {"HSE06": 0.08}, "net_spin_μB": 0, "structure": "One Sc lies on a 4-fold site of Si, with 1 F at 2.07 Å and 3 C at 2.09 to 2.10 Å. One F lies 0.40 Å from a 4-fold site of C, with 2 Si at 1.83 to 2.27 Å and 1 Sc at 2.07 Å. Those two atoms are 2.07 Å apart."}}, {"method": "HSE06, with r²SCAN's change to the finer mesh in its energy", "charge": 1, "stable_for_fermi_levels_eV": [1.47, 1.59], "net_spin_μB": 1, "structure": "One F lies 0.66 Å from a 4-fold site of C, with 2 Si at 1.88 to 1.89 Å and 1 Sc at 2.12 Å. One Sc lies on a 4-fold site of Si, with 4 C at 2.08 to 2.94 Å and 1 F at 2.12 Å. Those two atoms are 2.12 Å apart. Its largest moments, in μB, are 0.43 on Si, 0.11 on F and 0.10 on Sc.", "energy_eV": {"HSE06": -2054.502}, "of_which_Kumagai_Oba_correction_eV": 0.242, "nearest_atoms": ["F 0.92 0.53 0.03", "Sc -0.92 -0.53 -0.03", "Si 2.31 -0.69 0.34", "Si 0.55 2.35 0.34", "C -2.73 0.38 -0.50", "C -1.04 -2.55 -0.50", "C -1.01 -0.58 2.16", "Si 0.46 0.27 -2.58"], "next_state_found": {"method": "HSE06, with r²SCAN's change to the finer mesh in its energy", "higher_by_eV": {"HSE06": 0.1}, "net_spin_μB": 1, "structure": "One F lies 0.66 Å from a 4-fold site of C, with 2 Si at 1.78 to 2.10 Å and 1 Sc at 2.09 Å. One Sc lies on a 4-fold site of Si, with 1 F at 2.09 Å and 3 C at 2.09 to 2.14 Å. Those two atoms are 2.09 Å apart. Its largest moments, in μB, are 0.44 on Si and 0.10 on F."}}, {"method": "HSE06, with r²SCAN's change to the finer mesh in its energy", "charge": 0, "stable_for_fermi_levels_eV": [1.59, 2.78], "net_spin_μB": 0, "structure": "One F lies 0.82 Å from a 4-fold site of C, with 1 Si at 1.63 Å and 1 Sc at 2.00 Å. One Sc lies on a 4-fold site of Si, with 1 F at 2.00 Å and 3 C at 2.11 to 2.12 Å. Those two atoms are 2.00 Å apart.", "energy_eV": {"HSE06": -2052.917}, "of_which_Kumagai_Oba_correction_eV": 0, "nearest_atoms": ["F 0.61 -0.35 -0.71", "Sc -0.61 0.35 0.71", "Si 0.74 -0.42 -2.33", "C -0.74 0.43 2.81", "C -0.77 2.35 0.03", "C -2.42 -0.51 0.02", "Si 0.89 -2.22 0.89", "Si 2.37 0.34 0.89", "C -0.83 -1.35 -2.55", "C 0.76 1.40 -2.55"], "next_state_found": {"method": "HSE06, with r²SCAN's change to the finer mesh in its energy", "higher_by_eV": {"HSE06": 0.11}, "net_spin_μB": 0, "structure": "One F lies 0.88 Å from a 4-fold site of C, with 1 Si at 1.63 Å and 1 Sc at 2.02 Å. One Sc lies on a 4-fold site of Si, with 1 F at 2.02 Å and 3 C at 2.10 to 2.14 Å. Those two atoms are 2.02 Å apart."}}, {"method": "HSE06, with r²SCAN's change to the finer mesh in its energy", "charge": -1, "stable_for_fermi_levels_eV": [2.78, 3.14], "net_spin_μB": 1, "structure": "One F lies 0.85 Å from a 4-fold site of C, with 1 Si at 1.60 Å and 1 Sc at 2.02 Å. One Sc lies on a 4-fold site of Si, with 1 F at 2.02 Å and 3 C at 2.13 to 2.17 Å. Those two atoms are 2.02 Å apart. Its largest moments, in μB, are 0.21 on Sc, 0.19 on Si and 0.19 on Si.", "energy_eV": {"HSE06": -2050.133}, "of_which_Kumagai_Oba_correction_eV": 0.089, "nearest_atoms": ["F 0.61 -0.33 -0.73", "Sc -0.61 0.33 0.73", "Si 0.66 -0.39 -2.34", "C -0.82 0.46 2.84", "C -2.49 -0.49 0.04", "C -0.84 2.38 0.05", "Si 2.22 0.46 0.92", "Si 0.69 -2.17 0.92", "C 0.67 1.44 -2.53", "C -0.91 -1.32 -2.52", "C 2.24 -1.31 -2.50"], "next_state_found": {"method": "HSE06, with r²SCAN's change to the finer mesh in its energy", "higher_by_eV": {"HSE06": 0.06}, "net_spin_μB": 1, "structure": "One F lies 0.98 Å from a 4-fold site of C, with 1 Si at 1.61 Å and 1 Sc at 2.03 Å. One Sc lies on a 4-fold site of Si, with 1 F at 2.03 Å and 3 C at 2.13 to 2.18 Å. Those two atoms are 2.03 Å apart. Its largest moments, in μB, are 0.26 on Si and 0.20 on Sc."}}, {"method": "HSE06, with r²SCAN's change to the finer mesh in its energy", "charge": -2, "stable_for_fermi_levels_eV": null, "net_spin_μB": 0, "structure": "One F lies 0.86 Å from a 4-fold site of C, with 1 Si at 1.65 Å and 1 Sc at 2.07 Å. One Sc lies 0.37 Å from a 4-fold site of Si, with 1 F at 2.07 Å, 3 C at 2.11 to 2.25 Å and 1 Si at 2.73 Å. Those two atoms are 2.07 Å apart. Of the host's other atoms, these have drawn together: Si–Si from 3.08 to 2.50 Å, Si–Si from 3.08 to 2.49 Å and Si–Si from 3.08 to 2.49 Å.", "energy_eV": {"HSE06": -2046.785}, "of_which_Kumagai_Oba_correction_eV": 0.442}, {"method": "HSE06, with r²SCAN's change to the finer mesh in its energy", "charge": -3, "stable_for_fermi_levels_eV": null, "net_spin_μB": 1, "structure": "One F lies 0.92 Å from a 4-fold site of C, with 1 Si at 1.62 Å and 1 Sc at 2.04 Å. One Sc lies 0.33 Å from a 4-fold site of Si, with 1 F at 2.04 Å, 3 C at 2.17 to 2.20 Å and 2 Si at 2.72 to 2.75 Å. Those two atoms are 2.04 Å apart. Its largest moments, in μB, are 0.25 on Si.", "energy_eV": {"HSE06": -2043.115}, "of_which_Kumagai_Oba_correction_eV": 1.175}], "search": {"charges_tried": [-4, -3, -2, -1, 0, 1, 2, 3, 4], "r2SCAN_relaxations_in_the_small_cell": 442, "r2SCAN_relaxations_in_the_main_cell": 61, "HSE06_relaxations": 32}, "host_crystal": {"lattice": "relaxed in r²SCAN", "primitive_cell_Å": ["3.0775 0.0000 0.0000", "-1.5388 2.6652 0.0000", "0.0000 0.0000 10.0765"], "atoms_Å": ["Si 0.0000 0.0000 10.0762", "Si 0.0000 0.0000 5.0380", "Si 0.0000 1.7768 2.5194", "Si 1.5388 0.8884 7.5577", "C 0.0000 0.0000 1.8885", "C 0.0000 0.0000 6.9268", "C 0.0000 1.7768 4.4143", "C 1.5388 0.8884 9.4526"], "static_permittivity_in_r2SCAN_xx_yy_zz": [9.7, 9.7, 10.4], "supercells": {"small": {"atoms": 96, "nearest_image_Å": 10.7}, "main": {"atoms": 160, "nearest_image_Å": 12.3, "matrix": [[0, 4, 0], [2, -1, -1], [-5, -2, 0]], "k_point": [0.188, 0.145, 0.25]}, "large": {"atoms": 320, "nearest_image_Å": 15.9}}}, "notes_on_the_results": {"notes_with_values_in_HSE06_unless_they_name_another_method": ["Sc_Si(+1) has another spin within 0.1 eV, so its spin is undecided."]}, "run_times": ["search of many r²SCAN relaxations, four at a time, in the small cell, 14 runs (96 atoms): 532 to 1,241 s each on 16 vCPUs (AMD EPYC).", "r²SCAN relaxation, in the main cell, 63 runs: 28 to 146 s each on 8 vCPUs (AMD EPYC, Intel Xeon).", "HSE06 band edges, in the primitive cell (8 atoms): 8 s on 32 vCPUs (AMD EPYC).", "r²SCAN band edges, in the primitive cell, 2 runs (8 atoms): 6 to 10 s each on 32 vCPUs (AMD EPYC).", "HSE06 relaxation, in the main cell, 33 runs: 5 to 12 s each on one H100.", "r²SCAN single point, in the main cell on 2×2×2 k-points, 42 runs: 33 to 309 s each on 16 vCPUs (AMD EPYC, Intel Xeon).", "r²SCAN single point, in the main cell, 18 runs: 20 to 52 s each on 8 vCPUs (AMD EPYC, Intel Xeon).", "r²SCAN relaxation, in the large cell: 31 s on 32 vCPUs (AMD EPYC).", "r²SCAN relaxation, in the large cell, 4 runs: 5 to 7 s each on one H100."]}